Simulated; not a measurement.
{"formula": "Zn2AlCr3Se8", "space_group": "R-3m", "property": "lattice thermal conductivity", "of": {"temperature_K": 300}, "method": {"name": "the phonons' Boltzmann equation with three-phonon, four-phonon and isotope scattering but none by spins, and wave-like tunnelling between branches, on forces from r²SCAN", "program": "The DFT code, phono3py 4.13 and FourPhonon 1.3, with our own scripts for the force constants", "known_error": "In our test of r²SCAN near 300 K on 44 crystals that are bonded in three dimensions, it lay typically 13% above single crystals' measured values and 50% above polycrystals', and one in ten was off by a factor of 2. None of those was a metal or a magnet, or held hydrogen."}, "notes": ["The conductivity is a mean over directions, for the perfect lattice as it is at 0 K, whether or not that survives to this temperature.", "The force constants were fitted to the forces in 46 randomly displaced supercells, with Born charges found by perturbation theory with PBEsol+U, on the crystal as relaxed in that, with a U of 2.8 eV on Cr.", "The forces are those of the antiferromagnetic state that was calculated, at 0 K. Heat that the spins carry is left out, and so is their scattering of phonons. That scattering would lower the lattice's part, above all where the spins are disordered. In our test at 300 K, MnF₂, MnO and MnTe, and NiO and Fe₂O₃ with a U, came out at 0.7 to 1.4 times their measured conductivities, but Cr₂O₃ at 3.4 times.", "The strongest bonds set the cubic forces' share, which says little of a loosely held atom.", "The carriers' medians are weighted by the heat that each mode carries, and that of the free path needn't be the product of the other two. These medians follow whichever modes still carry the heat, so more scattering can raise them.", "Branches are counted from the lowest at each wavevector.", "The phonons' mesh has 729 wavevectors, and a listed mode's share of the heat is that of all its equivalent wavevectors together. The modes nearest Γ also stand for the longer waves that the mesh misses, so their shares, and those of the lowest frequencies, depend on the mesh.", "Tunnelling between branches is in the conductivity, and is left out of the shares of the heat and of the medians.", "The crystal is taken as perfectly ordered, and any mixing of its elements on one kind of site, as in a solid solution, would usually lower the conductivity, and greatly if their masses differ widely.", "An element's sites are numbered in the order in which the structure lists them.", "The heat capacity and the diffusivity too are the vibrations' alone.", "Wavevectors q are in the reciprocal axes of the conventional cell.", "The remaining notes are on the crystal's structure and ground state.", "r²SCAN can choose the wrong magnetic order, or give one to a crystal that really has none."], "caution": "The crystal's structure or ground state is in some doubt; see the notes after the results.", "values": {"conductivity_W_per_m_K": 11, "conductivity_by_axis_W_per_m_K": {"a": 12, "b": 12, "c": 11}, "isotopically_pure_conductivity_W_per_m_K": 12, "conductivity_in_100_nm_grains_W_per_m_K": 5.3, "frequency_below_which_heat_is_carried_in_100_nm_grains_cm-1": {"50%": 67, "90%": 141}, "percent_of_heat_by_the_lowest_three_branches_in_100_nm_grains": 67, "lattice_thermal_diffusivity_mm2_per_s": 6.2, "isochoric_heat_capacity_MJ_per_m3_K": 1.84, "heat_carriers": {"median_free_path_nm": 110, "median_speed_km_per_s": 2.6, "median_lifetime_ps": 34, "percent_of_heat_capacity_that_carries_half_the_heat": 0.85}, "frequency_below_which_heat_is_carried_cm-1": {"50%": 50, "90%": 117}, "percent_of_heat_by_frequency_cm-1": {"0 to 20": 11, "20 to 40": 28, "40 to 60": 24, "60 to 80": 18, "80 to 100": 6, "100 to 120": 4, "120 to 140": 4, "over 140": 5}, "percent_of_heat_by_branch": {"1": 23, "2": 34, "3": 26, "4": 2, "5": 1, "6": 1, "7 to 42": 13}, "modes_that_carry_the_most_heat": [{"branch": 3, "at": "q = (1/9, 0, 0)", "equivalent_wavevectors": 6, "frequency_cm-1": 29, "speed_km_per_s": 5.0, "lifetime_ps": 130, "percent_of_heat": 5.9}, {"branch": 2, "at": "q = (1/9, 0, 0)", "equivalent_wavevectors": 6, "frequency_cm-1": 16, "speed_km_per_s": 2.8, "lifetime_ps": 420, "percent_of_heat": 5.6}, {"branch": 2, "at": "q = (1/9, 0, 1/3)", "equivalent_wavevectors": 6, "frequency_cm-1": 25, "speed_km_per_s": 2.9, "lifetime_ps": 200, "percent_of_heat": 2.9}, {"branch": 1, "at": "q = (1/9, 0, 0)", "equivalent_wavevectors": 6, "frequency_cm-1": 14, "speed_km_per_s": 2.6, "lifetime_ps": 230, "percent_of_heat": 2.7}, {"branch": 1, "at": "q = (0, 1/9, 1/3)", "equivalent_wavevectors": 6, "frequency_cm-1": 24, "speed_km_per_s": 2.9, "lifetime_ps": 190, "percent_of_heat": 2.7}, {"branch": 2, "at": "q = (0, 1/9, 1/3)", "equivalent_wavevectors": 6, "frequency_cm-1": 24, "speed_km_per_s": 2.8, "lifetime_ps": 180, "percent_of_heat": 2.4}, {"branch": 3, "at": "q = (1/9, 0, 1/3)", "equivalent_wavevectors": 6, "frequency_cm-1": 41, "speed_km_per_s": 4.8, "lifetime_ps": 56, "percent_of_heat": 2.1}, {"branch": 3, "at": "q = (1/9, 1/9, 1/3)", "equivalent_wavevectors": 12, "frequency_cm-1": 56, "speed_km_per_s": 4.6, "lifetime_ps": 34, "percent_of_heat": 1.9}], "heat_capacity_weighted_anharmonic_linewidth_percent_of_frequency": 0.82, "cubic_forces_at_classical_thermal_displacements_percent_of_harmonic": 17, "four_phonon_percent_of_heat_carrying_phonons_scattering": 5, "tunnelling_percent_of_conductivity": 2}, "structure": {"cell": {"a": 7.462, "c": 18.253}, "sites": [["Zn", "6c", 0, 0, 0.3758], ["Al", "3a", 0, 0, 0], ["Cr", "9d", 0.5, 0, 0.5], ["Se", "6c", 0, 0, 0.2409], ["Se", "18h", 0.1542, 0.8458, 0.0866]], "relaxed_in": "r²SCAN", "starting_structure": "a calculated one, made by putting other elements into a structure from the Materials Project or the Crystallography Open Database and relaxing it with the learned potential PET-OMat"}, "ground_state": {"method": "r²SCAN", "program": "dft", "energy_above_hull_meV_per_atom": 6, "magnetic_order": "antiferromagnetic"}, "notes_on_the_results": {"notes": ["The conductivity would be 5% higher without four-phonon scattering, and 1% lower in the relaxation-time approximation.", "Our own correction for the longest sound waves, which phono3py's mesh samples poorly, gives 13% of the conductivity.", "The grains' walls are taken to scatter every phonon. The conductivity in grains includes 0.19 W/(m K) of tunnelling, which was calculated again with the walls' scattering added to the modes' widths.", "By the fitted force constants, the lowest optical mode at Γ is 95 cm⁻¹, moving the atoms mostly perpendicular to c, with 51% of its kinetic energy on Se (28% on Se2 and 23% on Se1), 32% on Zn and 12% on Cr; and the lowest mode of the waves that double the cell, at q = (0, 0, 3/2), is 53 cm⁻¹, moving the atoms mostly perpendicular to c, with 68% of its kinetic energy on Se (45% on Se2 and 23% on Se1) and 23% on Cr. A mode can be low because its atoms are heavy, so these shares needn't show which atom is held most loosely.", "A separate calculation of its harmonic spectrum, by frozen waves, found no imaginary mode at its own wavevectors.", "The remaining notes are on the crystal's structure and ground state.", "Without a U, the gap in r²SCAN of a compound with moments on an open d shell can be several times too narrow."]}, "run_times": {"this_property": ["Drawing of randomly displaced supercells: 2 s on 4 vCPUs (AMD EPYC).", "r²SCAN single point, 50 runs (spin-polarised): from 50 s (84 atoms, 6 k-points) to 2.7 min (140 atoms, 2×2×2 k-mesh) on 16 vCPUs, summing to 80 min.", "PBEsol+U single point (28 atoms, 25 k-points, spin-polarised): 16 s on 4 vCPUs (AMD EPYC).", "PBEsol+U single point, 2 runs (28 atoms, spin-polarised): 9 s (64 k-points) and 26 s (128 k-points) on 16 vCPUs (AMD EPYC).", "PBEsol+U relaxation (28 atoms, 32 k-points, spin-polarised, 5 steps): 17 s on 16 vCPUs (AMD EPYC).", "PBEsol+U single point with band energies, 2 runs (28 atoms, 64 k-points, spin-polarised): 24 s (bands at 20 k-points) and 30 s (bands at 40 k-points) on 16 vCPUs (AMD EPYC).", "PBEsol+U DFPT permittivity and Born charges with their ground state (28 atoms, 49 k-points, further k-points of its own for the field's response, spin-polarised): 1.8 min on 16 vCPUs (AMD EPYC).", "phono3py and FourPhonon, phonon Boltzmann transport with three-phonon scattering and randomly sampled four-phonon processes, after a fit of force constants to given forces (14 atoms, 729 three-phonon q-points): 5.2 min on 16 vCPUs (AMD EPYC).", "Together these used 24 vCPU-hours."]}}